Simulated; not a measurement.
{"formula": "Ti(SeO3)2", "space_group": "P2_1/c", "property": "point defect", "of": {"defect": "Al on Ti's site"}, "method": {"name": "r²SCAN supercell at one k-point, searched from several starting structures in PBEsol, relaxed in VASP, given its energies by single points in our DFT code, corrected for its size, and set against HSE06's band edges", "program": "VASP 6.6.1 for the supercells' structures, with our DFT code for their energies, our DFT code for the band edges and the permittivity, and pydefect 0.10.1 for the correction", "known_error": "Twenty-four acceptors' levels were 0.26 eV from measured ones on average, and mostly too deep, and localised holes were up to 0.8 eV too deep; formation energies were 0.5 eV off for Schottky and Frenkel pairs, nearly all in halides, and a like calculation of neutral oxygen vacancies was 0.8 eV off. All those tests but the oxygen vacancies' had VASP's energies for the supercells, and not our DFT code's. The cells weren't relaxed again in our DFT code, which would usually change the energies only slightly."}, "notes": ["Charges from +1 to −1 were calculated, in a supercell of 54 atoms whose images lie 9.6 Å apart. There, at one mean-value k-point, away from Γ, VASP relaxed eight defect structures with PBEsol, and then, with r²SCAN, the best at each charge that the defect held. A relaxation stops, often at its first step in the second functional, once it is predicted to gain under 4 meV more in the first or 8 meV in the second, and that gain is counted. One that runs out of steps may have up to 50 meV left. The size correction (after Kumagai and Oba) uses a static permittivity of 20 to 33 by axis.", "This Al has no valence electron left to give once the defect's charge is −1, so at +1 the further holes are on the host's atoms, some of which may have formed a new bond. Only the nearest neighbours are listed, so longer bonds may be left out. In such a compound of Ti, HSE06's gap may be too wide as well as too narrow, and the levels' depths err with it. The edges' error also passes into the formation energies of charged states, and of those with a shallow or localised carrier.", "The remaining notes are on the crystal's structure and ground state.", "The gap in r²SCAN is typically 20 to 30% too narrow, by our tests."], "caution": "Some of these results are doubtful; see the notes after them.", "structure": {"cell": {"a": 4.772, "b": 8.333, "c": 6.846, "beta": 110.92}, "sites": [["Ti", "2a", 0, 0, 0], ["Se", "4e", 0.3655, 0.1419, 0.6786], ["O", "4e", 0.1003, 0.053, 0.7526], ["O", "4e", 0.26, 0.1615, 0.1715], ["O", "4e", 0.3342, 0.6538, 0.5931]], "relaxed_in": "r²SCAN", "starting_structure": "a measured one from the Crystallography Open Database"}, "values": {"host_band_gap_eV": 4.03, "stable_charges": [1, 0, -1], "transition_levels": [{"charges": "+1/0", "above_valence_band_eV": null, "below_conduction_band_eV": null}, {"charges": "0/-1", "above_valence_band_eV": null, "below_conduction_band_eV": null}], "formation_energy_with_fermi_level_at_valence_band_top_eV": {"+1": null, "0": null, "-1": 2.39}, "formation_energy_with_fermi_level_in_mid_gap_eV": 0.38, "growth_for_these_energies": {"favours_the_defect": "most", "chemical_potentials_from_elements_at_0_K_eV": {"Al": -6.89, "Ti": -8.11}, "in_equilibrium_with": ["O₂ gas at 1000 K and 1 bar", "elemental Se", "solid Al₂(SeO₃)₃ (structure by analogy)"]}, "unpaired_electrons": {"+1": null, "0": 1, "-1": 0}}, "ground_state": {"method": "r²SCAN", "program": "our DFT code", "energy_above_hull_meV_per_atom": 0, "magnetic_order": "none"}, "notes_on_the_results": {"notes": ["Aligned by the mean electrostatic potential, HSE06's valence-band top lies 0.60 eV below r²SCAN's, and its conduction-band bottom 0.51 eV above r²SCAN's, whose gap is 2.92 eV with the supercell's settings. Unless it is said below, a deep level stays put while those edges move, so its depth changes by that edge's shift.", "The formation energies and levels are from single points in our DFT code with r²SCAN, at the same k-point, on the structures that VASP relaxed: the perfect cell's and the defect's at charges of +1, 0 and −1, and also as the trapped hole distorts it. The elements' energies are our DFT code's too, as the chemical potentials are. The structures, the spins, the orbitals that decide which states count and the relaxation that follows a capture are VASP's. So are r²SCAN's own gap and band edges above, and the energy by which the perfect crystal traps a carrier, which therefore compares only roughly with the energies here.", "At a charge of −1, it has 6 O at 1.88 to 1.92 Å, where Ti had 6 O at 1.92 to 1.97 Å. At a charge of +1, it has 6 O at 1.80 to 2.01 Å, where Ti had 6 O at 1.92 to 1.97 Å, and lies 0.3 Å off the site, and one O atom has moved 1.1 Å off its site. At a charge of 0 the defect has the localised hole. 64% of its orbital is on one O, with 18% on another O nearby. The first O's bond to Se, of 1.67 Å, lengthens by 0.11 Å, and its bond to Al, of 1.92 Å, lengthens by 0.13 Å.", "The following capture's numbers are only for information, and aren't settled, since the energy of one of its two charges isn't. At a charge of 0 the defect can capture an electron from the conduction-band bottom, which frees 3.15 eV. The atoms then move, by 3.4 amu^½ Å in mass-weighted distance, and give 1.20 eV to phonons, so the emission peaks at 1.95 eV. Of that relaxation, 0.37 eV is the correction for the cell's size, mostly for the ions' polarisation beyond it. The motion and its forces are only those within the cell. By the forces that set off that motion, the phonons' mean energy is 60 meV, and so the Huang–Rhys factor is 20. That makes the band 0.63 eV wide at half its height in the cold, and 0.70 eV at 300 K. The two states' parabolas cross 0.79 eV up, which is the classical barrier to capture without light. Any error in HSE06's gap passes into these energies.", "A hole traps itself beside it by 0.88 eV, and in the perfect crystal by 0.75 eV, both by VASP, so the defect hardly binds it, and the energy and levels at a charge of 0 aren't counted.", "These numbers aren't settled, and are only for information. With the Fermi level at the valence-band top, the formation energy came out at 1.52 eV at a charge of 0. A localised carrier's energy is from an orbital of the distorted cell without it, and moves with its band edge from r²SCAN to HSE06.", "O₂ is taken as no richer than at 1000 K and 1 bar, and all else is at 0 K. With the Fermi level less than 1.64 eV below the conduction-band bottom its energy is below zero, so it would form until it had pushed the Fermi level back.", "With two or more holes, this defect may have a lower structure than the search found, since two O atoms can then bond, and not every pair was tried. So the values that this is likeliest to change aren't given, and the others are for the structures that were found."]}, "run_times": {"this_property": ["Our DFT code, r²SCAN single point, 6 runs: from 12 s (18 atoms, 40 k-points) to 68 s (54 atoms, 1 k-point, spin-polarised) on 4 vCPUs, summing to 3.8 min.", "Our DFT code, HSE06 single point with band energies (18 atoms, 40 k-points, bands at 5 k-points): 81 s on 16 vCPUs (AMD EPYC).", "Our DFT code, r²SCAN single point with band energies, 2 runs (18 atoms, 90 k-points): 23 s (bands at 4 k-points) and 26 s (bands at 13 k-points) on 4 vCPUs (Intel Xeon).", "Our DFT code, r²SCAN DFPT Γ-point phonons, permittivity and Born charges with their ground state (18 atoms, 60 k-points, further k-points of its own for the field's response): 32 s on 16 vCPUs (AMD EPYC).", "pydefect, finite-size charge corrections, 15 runs: 2 to 4 s each on 4 vCPUs, summing to 33 s.", "Its runs, timed or not, include those on the perfect crystal, and any on an element, but not those behind its hull of competing phases."]}}